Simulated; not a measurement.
{"formula": "BaAu4Sn", "space_group": "C2/m", "property": "optical response and colour of a metal", "method": {"name": "r²SCAN", "program": "dft", "known_error": "In our tests on 21 metals, its reflectance near 633 nm missed the measured one by 4 percentage points in the median, but by 19 to 28 in copper, TiN and AuAl₂, and in an earlier test by 38 in VN."}, "notes": ["The spectrum is that of independent particles, without local fields or spin–orbit coupling. The free electrons' damping isn't calculated, but taken as 0.1 eV. The transitions between bands are smeared by 0.1 eV, and their lifetimes, which would smooth peaks and dips, are left out.", "A reflectance is a flat surface's at normal incidence, and the colour is that of its mirror reflection in daylight. They and ε are means over polarisations. The film is free-standing and has that mean ε, and the sunlight is AM1.5G. The sphere is far smaller than the wavelength, and a value for a range is a mean over photon energy.", "r²SCAN puts the filled d bands of Au too high, so any transitions from them begin too low, in a true metal by some tenths of an eV.", "The lowest plasmon is taken as the first energy at which ε₁ rises through zero with an ε₂ under 2, or under 5 if that zero is sharp. The strongest peak of energy loss can lie far higher. Over 8 eV ε₁ often grazes zero, so the plasmon can be many eV wide, and another zero could have counted. Its energy hasn't been tested against measurement."], "structure": {"cell": {"a": 11.037, "b": 7.824, "c": 7.063, "beta": 108.06}, "sites": [["Ba", "4i", 0.1645, 0, 0.7708], ["Au", "4g", 0, 0.2601, 0], ["Au", "4i", 0.1531, 0, 0.2497], ["Au", "8j", 0.1216, 0.307, 0.4184], ["Sn", "4i", 0.4044, 0, 0.245]], "relaxed_in": "r²SCAN", "starting_structure": "a calculated one from the Alexandria database"}, "values": {"unscreened_plasma_energy_of_free_electrons_eV": 3.4, "least_unscreened_plasma_energy_over_polarisations_eV": 3.11, "polarisation_of_plasmon_and_onset": "in the direction in which the crystal conducts best", "lowest_plasmon_eV": 9.61, "interband_onset_eV": null, "reflectance_percent": {"450 nm": 52, "550 nm": 61, "633 nm": 63, "650 nm": 63}, "permittivity_at_633_nm": {"ε1": -9.2, "ε2": 18}, "interband_ε2": {"0.5 eV": 70, "0.75 eV": 53, "1 eV": 37, "1.25 eV": 32, "1.5 eV": 27, "2 eV": 17, "3 eV": 8.3, "5 eV": 5.2}, "plasmonic_quality_−ε1/ε2_at_633_nm": 0.52, "colour_CIELAB": {"L*": 82, "a*": 0, "b*": 8, "C*": 8}, "sunlight_absorbed_by_an_opaque_piece_percent": 38, "daylight_through_a_10_nm_film_percent": 31, "width_of_hyperbolic_range_eV": 0.0, "absorption_of_a_small_sphere_in_water_um2_per_um3": {"400 to 700 nm": 23, "700 to 1350 nm": 4.9}, "mean_interband_ε2_from_800_to_2500_nm": 42}, "ground_state": {"method": "r²SCAN", "program": "dft", "energy_above_hull_meV_per_atom": 59, "magnetic_order": "none"}, "notes_on_the_results": {"notes": ["The free electrons' plasma energy is 3.40 eV (3.7 at 47° from a, 3.4 along b and 3.1 at 29° from c). The plasmon is given for light polarised in the direction in which the crystal conducts best. With the transitions between bands, the lowest plasmon lies at 9.61 eV, where that polarisation's ε₁ rises through zero and ε₂, with the free electrons' part, is 1.9.", "For light polarised in the direction in which the crystal conducts best, the ε₂ of the transitions between bands is already over 1 at 0.3 eV, the lowest energy that is looked at, so no onset is given. A clear window, in which it stays under 1 just above the plasmon, is looked for only where the plasmon lies under 5 eV.", "At 633 nm, by axis, ε is −14 + 19i nearly perpendicular to the ab plane, −8.1 + 16i at 7° from a and −5.2 + 18i along b. Depending on the polarisation, the reflectance runs from 58 to 70%, a contrast of 11 points by the unrounded values.", "The absorption of a small sphere of it in water has no strong, clear peak between 0.5 and 5 eV, but rises to 82 μm² per μm³ by 5 eV. The sphere's plasmon needs ε₁ near −3.5 and a small ε₂.", "From 7.57 eV to 7.93 eV, ε₁ is negative for one polarisation and positive for another, and that is the widest of several such stretches. But to count as hyperbolic it has to be larger in size than ε₂ in both, and no such range is 0.05 eV wide. Within that stretch it comes nearest at 7.72 eV, where ε is −0.32 + 3.1i along a and 0.06 + 2.9i along b."]}, "run_times": {"this_property": ["r²SCAN single point with independent-particle optics (12 atoms, 245 k-points, 192 bands, k·p interpolation between the k-points): 2.2 min on 16 vCPUs (Intel Xeon)."]}}